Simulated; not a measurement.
{"material": "amorphous SiO₂/largely crystalline HfO₂ with an oxide layer of 50% Ra and 50% Zr, at 10.9×10¹⁴ cations/cm²", "family": "thinner and thicker dipole layers between amorphous silica and largely crystalline hafnia", "design": {"dopant": "Ra", "codopant": "Zr", "share": 50, "cations": 12}, "added_cations_1e14_per_cm2": {"Ra": 5.44, "Zr": 5.44}, "method": "Learned potentials made this structure. NEP89 quenched the two films, and PET-MAD relaxed them, and then, with every mass set to 25 u, melted the middle of the stack at 5000 K, held it at 3200 K for 4.5 ps, cooled it to 1400 K in 9 ps and then to 100 K, and relaxed it. r²SCAN at 500 eV (PAW, Γ point, dipole correction) then relaxed it for up to 12 steps, towards 0.12 eV/Å. Atoms tagged 0 stayed where the potentials put them, and those tagged 2 moved as one body. The undoped stacks' and crystalline oxides' values were calculated beforehand in the DFT code, with the same PAW files. A threshold shift is the vacuum step of a blank, which is the same stack with a layer of HfO₂, less this stack's. The blank's layer has as many cations as this one. What HSE06 adds to the blank is taken from a blank with eight. No cell was tested for whether bonds still join the silica to the hafnia.", "check_against_measurements": "At this dose the method failed its check. With La, Al and Y, mean shifts from the blank were 0.37 V off, where predicting no shift gives 0.29, though the three came out in the measured order. From the stack with no layer, which wasn't the check's zero, they were 0.20 V off. The measured values were interpolated or scaled from other doses, and the other elements and quantities are unchecked at this one. No measured shift was compared for Ra. No measured shift was compared for Zr.", "limits": "There is no silicon channel, gate metal or fixed charge, and the layer was put at the interface by hand. The potentials have no explicit long-range electrostatics. PET-MAD's energies favour large dipoles more than r²SCAN's do, so it probably exaggerates differences between layers. The slab's free faces can set its gap. The melt's height is fixed by an assumed volume for each oxide, which the added thickness mostly repeats.", "note": "This is one small glass. Its step scatters from glass to glass by 0.6 to 1.2 V, depending on the layer, so only the mean of many is a prediction. A state's shares are as the DFT code divides it among the atoms, and another division would give other shares.", "zero_of_the_shifts": "The blank only adds HfO₂ to HfO₂, which should shift nothing, yet its vacuum step lies 0.41 ± 0.05 V from that of the stack with no layer, for an unknown cause. So the zero of these shifts is unsure by about that much, and those from the blank were mostly more negative than the measured ones.", "threshold_shift_of_all_cells_V": {"mean": -0.946, "standard_error": 0.072, "cells": 127, "mean_from_the_stack_with_no_layer": -0.534}, "r2SCAN": {"vacuum_step_hafnia_less_silica_eV": -1.163, "slab_gap_eV": 3.828, "highest_filled_state_shares": {"Si": 0.04, "O": 0.92, "Hf": 0.01, "Zr": 0.0, "Ra": 0.03}, "lowest_empty_state_shares": {"Si": 0.0, "O": 0.47, "Hf": 0.51, "Zr": 0.02, "Ra": 0.0}, "threshold_shift_V": -0.634, "largest_force_left_eV_per_angstrom": 0.102, "dopants": {"Ra": {"effective_coordination_number": 6.86, "oxygen_bond_angstrom": 2.823, "share_of_its_oxygens_on_Si": 0.39, "share_of_its_oxygens_on_Hf": 0.53}, "Zr": {"effective_coordination_number": 5.1, "oxygen_bond_angstrom": 2.067, "share_of_its_oxygens_on_Si": 0.23, "share_of_its_oxygens_on_Hf": 0.65}}, "Si_O_Si_bridges": 43, "oxygens_on_one_Si": 10, "O_O_bonds": 0}, "structure_from_the_learned_potentials": {"cell_angstrom": [10.5, 10.5, 32.0], "elements": "Si O Si O O O O Si Si Si O Si Si O O O O O Si O O O Si Si O O Si O O Si Si O Si O O O O O Si O O Si O O O O O Si Si O O O O Si Si O O O O O O Si Si O O O O Si O Si O O O Hf Hf O Hf Hf O Hf Hf O O O O O O O O O Hf Hf Hf O O O O O O O Hf Hf Hf Hf O O O O Hf O O O Hf O O Hf O O O O O Hf O O O O O Hf O O O O Hf O Hf Hf Hf Hf O O O O O Hf Zr O Ra O Zr O O O Ra O Ra O Ra Ra Zr O O Zr Zr O O O O O O Zr O O O Ra", "tags": "111110010000110110011101010101100001001110000101001011000001110010111011222111211211211111222111121211121212111112122212112122121112111112111221111111111111111111111111111111", "positions_angstrom": [[6.464, 6.686, 10.127], [8.963, 9.22, 12.192], [1.68, 4.19, 10.979], [3.836, 0.976, 12.517], [7.18, 0.212, 10.168], [4.228, 0.771, 6.354], [3.615, 0.023, 8.708], [10.323, 6.389, 10.525], [8.544, 1.323, 6.47], [1.654, 8.799, 6.974], [7.317, 7.693, 6.451], [6.32, 3.353, 6.506], [6.861, 3.974, 11.746], [7.258, 1.887, 14.342], [10.498, 6.438, 8.895], [6.633, 5.537, 11.302], [0.26, 4.971, 11.113], [3.289, 8.769, 6.805], [4.272, 9.977, 7.324], [6.775, 8.169, 10.694], [0.811, 10.215, 12.598], [8.154, 3.807, 12.722], [1.027, 1.058, 6.185], [5.689, 2.904, 9.502], [3.034, 5.487, 8.371], [4.718, 1.83, 10.171], [7.544, 6.204, 7.094], [8.916, 6.737, 11.312], [8.376, 9.32, 8.334], [3.836, 0.717, 10.91], [8.616, 2.483, 13.622], [3.107, 3.1, 7.48], [0.102, 6.146, 7.315], [7.594, 2.522, 5.921], [7.888, 10.376, 6.054], [9.236, 1.365, 12.602], [9.104, 5.886, 6.787], [1.35, 9.315, 8.516], [9.637, 7.769, 12.431], [9.806, 0.235, 10.267], [0.571, 7.566, 11.478], [2.081, 4.222, 8.015], [1.308, 1.248, 7.791], [0.946, 4.78, 7.008], [2.177, 1.953, 5.407], [1.95, 3.191, 12.124], [8.712, 1.345, 8.114], [6.332, 9.667, 11.081], [7.343, 9.203, 7.054], [6.665, 4.953, 6.513], [9.682, 2.938, 14.705], [1.139, 9.95, 5.927], [4.707, 9.796, 10.858], [3.899, 5.522, 9.717], [8.544, 0.18, 9.238], [5.803, 9.532, 7.446], [6.145, 2.661, 7.984], [0.892, 7.412, 6.666], [7.179, 6.339, 8.672], [7.026, 3.072, 10.413], [1.588, 3.627, 9.438], [9.909, 0.035, 11.917], [2.012, 0.276, 8.902], [4.918, 3.121, 5.669], [2.855, 5.412, 10.96], [10.025, 1.533, 5.825], [2.235, 0.676, 10.463], [6.258, 9.161, 14.043], [4.905, 4.289, 9.615], [3.613, 2.255, 6.18], [4.835, 6.821, 9.88], [6.466, 10.126, 12.675], [2.074, 9.69, 24.744], [9.08, 8.019, 25.874], [0.34, 5.582, 24.266], [8.994, 3.362, 21.56], [9.104, 2.75, 23.68], [0.689, 0.802, 17.644], [9.089, 4.593, 24.772], [5.861, 3.428, 19.728], [5.528, 6.731, 21.649], [7.33, 6.774, 26.002], [5.489, 10.484, 20.559], [7.504, 5.09, 19.378], [5.578, 1.627, 25.448], [4.329, 8.391, 21.689], [9.284, 0.747, 20.956], [5.197, 4.994, 20.767], [2.153, 0.015, 16.437], [5.445, 3.441, 17.779], [3.821, 0.291, 25.281], [7.322, 0.291, 25.293], [5.577, 8.027, 25.868], [1.934, 7.222, 20.365], [3.825, 3.65, 23.241], [4.965, 10.047, 17.952], [0.285, 1.068, 23.375], [3.832, 9.213, 26.584], [2.741, 10.052, 20.864], [9.08, 1.623, 25.464], [0.806, 0.43, 21.26], [3.993, 1.21, 21.325], [0.513, 7.899, 19.101], [3.84, 5.586, 24.264], [3.578, 6.178, 22.355], [2.079, 1.627, 25.446], [5.786, 2.225, 21.724], [2.069, 7.12, 24.068], [9.415, 2.449, 19.711], [3.948, 1.106, 23.425], [7.697, 9.182, 21.882], [4.024, 2.496, 19.802], [2.084, 2.692, 23.754], [5.59, 4.599, 24.761], [7.47, 1.143, 23.389], [0.319, 0.289, 25.291], [5.571, 7.119, 24.062], [3.83, 6.772, 26.005], [7.509, 6.255, 22.201], [0.326, 9.209, 26.593], [3.133, 8.204, 18.108], [7.267, 0.598, 21.406], [7.32, 9.212, 26.593], [9.95, 10.081, 16.48], [2.089, 4.597, 24.763], [0.33, 6.768, 26.011], [7.327, 3.694, 23.403], [7.345, 5.583, 24.264], [0.388, 3.655, 23.335], [0.587, 9.822, 19.176], [0.8, 1.726, 19.621], [5.579, 9.692, 24.732], [3.516, 6.484, 16.93], [0.495, 8.962, 22.06], [3.623, 3.371, 16.907], [9.205, 8.003, 22.202], [5.591, 2.754, 23.745], [2.076, 8.022, 25.873], [0.247, 7.31, 17.251], [10.17, 4.394, 19.448], [2.1, 1.959, 21.806], [9.083, 7.116, 24.066], [9.074, 9.686, 24.747], [2.433, 7.959, 22.113], [8.988, 5.246, 20.851], [5.16, 10.136, 14.86], [6.288, 5.582, 14.655], [5.825, 7.567, 19.783], [7.162, 6.817, 18.18], [5.59, 7.795, 13.578], [9.375, 7.313, 20.188], [5.631, 3.432, 12.68], [2.244, 4.417, 20.494], [7.376, 1.97, 19.664], [2.88, 8.17, 12.762], [3.244, 7.826, 15.445], [1.529, 1.751, 14.028], [10.292, 4.558, 16.67], [9.211, 8.255, 16.06], [5.455, 6.689, 17.13], [1.797, 2.497, 17.042], [3.76, 9.531, 16.426], [4.389, 9.003, 19.604], [4.269, 2.223, 15.286], [9.767, 7.432, 13.998], [8.19, 6.281, 16.492], [2.77, 4.994, 18.032], [9.516, 2.034, 17.733], [3.712, 4.913, 15.635], [5.303, 1.683, 13.744], [8.058, 8.54, 17.788], [7.545, 9.03, 15.004], [10.397, 6.054, 22.256], [7.325, 0.692, 17.012]]}, "structure_after_r2SCAN": {"cell_angstrom": [10.5, 10.5, 32.0], "elements": "Si O Si O O O O Si Si Si O Si Si O O O O O Si O O O Si Si O O Si O O Si Si O Si O O O O O Si O O Si O O O O O Si Si O O O O Si Si O O O O O O Si Si O O O O Si O Si O O O Hf Hf O Hf Hf O Hf Hf O O O O O O O O O Hf Hf Hf O O O O O O O Hf Hf Hf Hf O O O O Hf O O O Hf O O Hf O O O O O Hf O O O O O Hf O O O O Hf O Hf Hf Hf Hf O O O O O Hf Zr O Ra O Zr O O O Ra O Ra O Ra Ra Zr O O Zr Zr O O O O O O Zr O O O Ra", "tags": "111110010000110110011101010101100001001110000101001011000001110010111011222111211211211111222111121211121212111112122212112122121112111112111221111111111111111111111111111111", "positions_angstrom": [[6.463, 6.76, 10.096], [8.983, 9.3, 12.098], [1.722, 4.249, 10.974], [3.868, 1.04, 12.527], [7.156, 0.278, 10.09], [4.228, 0.771, 6.354], [3.615, 0.023, 8.708], [10.352, 6.42, 10.523], [8.544, 1.323, 6.47], [1.654, 8.799, 6.974], [7.317, 7.693, 6.451], [6.32, 3.353, 6.506], [6.909, 4.068, 11.666], [7.365, 2.042, 14.19], [10.498, 6.438, 8.895], [6.657, 5.632, 11.262], [0.3, 5.017, 11.139], [3.289, 8.769, 6.805], [4.272, 9.977, 7.324], [6.78, 8.248, 10.628], [0.857, 10.181, 12.503], [8.243, 3.923, 12.567], [1.027, 1.058, 6.185], [5.693, 2.945, 9.494], [3.034, 5.487, 8.371], [4.726, 1.872, 10.16], [7.544, 6.204, 7.094], [8.964, 6.806, 11.313], [8.376, 9.32, 8.334], [3.834, 0.786, 10.933], [8.729, 2.628, 13.489], [3.107, 3.1, 7.48], [0.102, 6.146, 7.315], [7.594, 2.522, 5.921], [7.888, 10.376, 6.054], [9.369, 1.466, 12.521], [9.104, 5.886, 6.787], [1.35, 9.315, 8.516], [9.745, 7.894, 12.345], [9.835, 0.272, 10.21], [0.628, 7.64, 11.358], [2.081, 4.222, 8.015], [1.308, 1.248, 7.791], [0.946, 4.78, 7.008], [2.177, 1.953, 5.407], [2.094, 3.253, 12.088], [8.712, 1.345, 8.114], [6.325, 9.741, 11.027], [7.343, 9.203, 7.054], [6.665, 4.953, 6.513], [9.775, 3.156, 14.546], [1.139, 9.95, 5.927], [4.696, 9.852, 10.845], [3.912, 5.566, 9.7], [8.544, 0.18, 9.238], [5.803, 9.532, 7.446], [6.145, 2.661, 7.984], [0.892, 7.412, 6.666], [7.179, 6.339, 8.672], [7.055, 3.149, 10.346], [1.587, 3.661, 9.441], [9.968, 0.094, 11.862], [2.012, 0.276, 8.902], [4.918, 3.121, 5.669], [2.868, 5.502, 10.937], [10.025, 1.533, 5.825], [2.251, 0.73, 10.443], [6.388, 9.306, 13.936], [4.917, 4.335, 9.598], [3.613, 2.255, 6.18], [4.836, 6.878, 9.833], [6.544, 10.273, 12.567], [2.274, 10.145, 24.466], [9.28, 8.473, 25.596], [0.541, 6.037, 23.988], [9.171, 3.79, 21.312], [9.306, 3.207, 23.397], [0.826, 1.179, 17.406], [9.29, 5.047, 24.494], [6.086, 3.872, 19.448], [5.732, 7.161, 21.368], [7.531, 7.228, 25.724], [5.682, 10.912, 20.331], [7.682, 5.475, 19.174], [5.778, 2.081, 25.17], [4.534, 8.826, 21.444], [9.48, 1.196, 20.713], [5.379, 5.422, 20.506], [2.319, 0.315, 16.318], [5.694, 3.895, 17.512], [4.021, 0.746, 25.003], [7.522, 0.745, 25.015], [5.778, 8.482, 25.59], [2.118, 7.652, 20.134], [4.021, 4.097, 22.975], [5.102, 10.45, 17.738], [0.489, 1.517, 23.115], [4.033, 9.668, 26.306], [2.933, 10.487, 20.6], [9.281, 2.077, 25.186], [0.996, 0.869, 20.985], [4.183, 1.666, 21.018], [0.731, 8.307, 18.836], [4.041, 6.04, 23.986], [3.777, 6.631, 22.096], [2.28, 2.081, 25.168], [5.965, 2.686, 21.448], [2.269, 7.574, 23.79], [9.608, 2.884, 19.417], [4.15, 1.549, 23.149], [7.908, 9.635, 21.614], [4.226, 2.921, 19.477], [2.281, 3.134, 23.473], [5.791, 5.054, 24.483], [7.638, 1.591, 23.119], [0.52, 0.743, 25.013], [5.771, 7.574, 23.784], [4.03, 7.226, 25.727], [7.711, 6.701, 21.943], [0.526, 9.663, 26.315], [3.367, 8.497, 17.908], [7.457, 1.049, 21.133], [7.52, 9.666, 26.315], [10.137, 10.432, 16.216], [2.29, 5.051, 24.485], [0.531, 7.222, 25.733], [7.523, 4.143, 23.153], [7.546, 6.038, 23.986], [0.59, 4.104, 23.068], [0.748, 10.228, 18.955], [0.982, 2.152, 19.366], [5.78, 10.146, 24.454], [3.732, 6.781, 16.653], [0.685, 9.412, 21.833], [3.806, 3.682, 16.737], [9.406, 8.443, 21.91], [5.788, 3.198, 23.465], [2.277, 8.477, 25.595], [0.484, 7.661, 17.026], [10.351, 4.814, 19.183], [2.302, 2.4, 21.537], [9.283, 7.57, 23.788], [9.274, 10.141, 24.469], [2.628, 8.413, 21.848], [9.21, 5.666, 20.579], [5.358, 10.323, 14.771], [6.594, 5.716, 14.529], [6.031, 7.981, 19.533], [7.357, 7.174, 17.911], [5.706, 7.947, 13.489], [9.597, 7.726, 19.938], [5.684, 3.55, 12.598], [2.475, 4.883, 20.277], [7.565, 2.388, 19.405], [3.005, 8.152, 12.571], [3.279, 8.127, 15.251], [1.548, 1.757, 13.982], [10.636, 4.901, 16.347], [9.424, 8.56, 15.85], [5.664, 7.079, 16.839], [1.953, 2.831, 16.76], [3.897, 9.81, 16.247], [4.59, 9.41, 19.367], [4.443, 2.38, 15.241], [9.96, 7.594, 13.904], [8.434, 6.593, 16.327], [2.926, 5.327, 17.758], [9.674, 2.404, 17.488], [3.975, 5.175, 15.419], [5.39, 1.815, 13.669], [8.284, 8.88, 17.582], [7.728, 9.211, 14.814], [10.613, 6.486, 22.001], [7.476, 0.998, 16.785]]}, "run_times": ["melt and quench of 2 cells with the learned potential PET-MAD, 64 runs (174 atoms): 2,303 to 6,166 s each on 4 vCPUs (AMD EPYC, Intel Xeon).", "r²SCAN relaxation, 127 runs (174 atoms): 258 to 2,136 s each on 16 vCPUs (AMD EPYC, Intel Xeon).", "HSE06 single point, 4 runs (174 atoms): 678 to 1,135 s each on 16 vCPUs (AMD EPYC)."]}